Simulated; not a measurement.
{"formula": "AgHgPS4", "space_group": "Pc", "property": "Bader charges", "method": {"name": "r²SCAN, with Bader's analysis of the density", "program": "our DFT code", "known_error": "In our tests on over 100 crystals, our DFT code's and VASP's mean charges of an element differed by 0.01 e in the median, and by about 0.3 e at most, in perchlorates, where our DFT code's match a calculation with all the electrons."}, "notes": ["A Bader charge is not an oxidation state: in a salt it's usually smaller, and in an alloy it also counts how the atoms share the space.", "Our own script averages the atoms' charges, and gives any maximum of the density on a bond between two like atoms of a non-metal or metalloid to those atoms.", "The values leave out spin–orbit coupling.", "The remaining notes are on the crystal's structure and ground state.", "r²SCAN puts Cu's and Ag's filled d levels too high, so such a compound's gap is typically 0.6 to 1.1 eV too narrow, and can close."], "values": {"mean_charges_e": {"Ag": 0.46, "Hg": 0.6, "P": 1.48, "S": -0.64}, "mean_basin_volumes_Å3": {"Ag": 21.5, "Hg": 23.6, "P": 10.6, "S": 25.2}}, "structure": {"cell": {"a": 6.32, "b": 6.486, "c": 9.835, "beta": 129.13}, "sites": [["Ag", "2a", 0, 0.1379, 0], ["Hg", "2a", 0.2457, 0.3156, 0.745], ["P", "2a", 0.49, 0.1839, 0.4963], ["S", "2a", 0.1302, 0.3091, 0.2832], ["S", "2a", 0.4294, 0.1193, 0.0261], ["S", "2a", 0.6225, 0.3478, 0.7172], ["S", "2a", 0.7762, 0.2148, 0.4602]], "relaxed_in": "r²SCAN", "starting_structure": "a calculated one from the Open Quantum Materials Database"}, "ground_state": {"method": "r²SCAN", "program": "our DFT code", "energy_above_hull_meV_per_atom": 0, "magnetic_order": "none"}, "run_times": {"this_property": ["Our DFT code, r²SCAN single point with Bader charges (14 atoms, 120 k-points): 69 s on 4 vCPUs (AMD EPYC)."]}}